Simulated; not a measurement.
{"formula": "BaOs2P2", "space_group": "I4/mmm", "property": "plasma frequency and Fermi velocity", "method": {"name": "r²SCAN", "program": "The DFT code and BoltzTraP2 26.3.1", "known_error": "In our tests on 28 metals, its plasma frequencies missed the measured ones by 13% in the median and were mostly too high, most of all in the magnets Fe and FeSn, at 1.7 and 2.6 times the measured."}, "notes": ["BoltzTraP2 interpolated the bands from 187 irreducible k-points. The sums over the Fermi surface are at 300 K, without spin–orbit coupling. The plasma frequency is Drude's, unscreened. All electrons are taken to have one mean free path λ, which isn't calculated. Correlations that make electrons heavier are left out."], "structure": {"cell": {"a": 4.052, "c": 12.276}, "sites": [["Ba", "2a", 0, 0, 0], ["Os", "4d", 0, 0.5, 0.25], ["P", "4e", 0, 0, 0.3435]], "relaxed_in": "r²SCAN", "starting_structure": "a calculated one from the Materials Project"}, "values": {"plasma_frequency_eV": 3.34, "rms_fermi_velocity_1e5_m_per_s": 5.05, "resistivity_times_mean_free_path_1e-16_ohm_m2": 23.4, "lowest_plasma_frequency_eV": 2.11, "highest_plasma_frequency_eV": 3.8, "resistivity_times_mean_free_path_along_best_axis_1e-16_ohm_m2": 18.7, "resistivity_times_mean_free_path_along_worst_axis_1e-16_ohm_m2": 47.2}, "ground_state": {"method": "r²SCAN", "program": "dft", "energy_above_hull_meV_per_atom": 0, "magnetic_order": "none"}, "notes_on_the_results": {"notes": ["The plasma frequency is 3.80 eV in the ab plane and 2.11 along c, with a root mean square of 3.34. On their own k-mesh, these sums have 0.34 states per eV and atom at the Fermi level.", "The resistivity times λ is 18.7 × 10⁻¹⁶ Ω m² in the ab plane and 47.2 along c, with a harmonic mean of 23.4."]}, "run_times": {"this_property": ["r²SCAN single point with band energies, 3 runs (5 atoms, 512 k-points): from 12 s (bands at 87 k-points) to 24 s (bands at 187 k-points) on 4 vCPUs, summing to 52 s.", "BoltzTraP2, band interpolation and Boltzmann transport, 2 runs (5 atoms, 6 bands): 6 s (87 irreducible k-points) and 6 s (187 irreducible k-points) on 4 vCPUs (AMD EPYC).", "Together these used 4.3 vCPU-minutes."]}}